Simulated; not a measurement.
{"formula": "In13Sn3", "space_group": "Amm2", "property": "electric field gradients and quadrupole couplings", "method": {"name": "r²SCAN", "program": "dft", "known_error": "In our tests on 74 crystals, 83 quadrupole couplings of various elements lay typically 10% from the measured ones, and within 25% four times in five, though small ones can be far off."}, "notes": ["The gradients are for atoms at rest. Vzz is the tensor's principal value of largest size. A coupling is the size of eQVzz/h, for the isotope's tabulated quadrupole moment Q (Stone, IAEA, INDC(NDS)-0833, 2021). A site's number counts its element's sites in the structure's order.", "Spin–orbit coupling is left out, which can move the gradients at and beside In and Sn. In our tests it moved some heavy elements' by next to nothing, and Bi's in Bi₂Se₃ by over half.", "The remaining notes are on the crystal's structure and ground state.", "r²SCAN puts grey tin, the reference for Sn, about 0.1 eV per atom too far below white tin, the metal (against the real difference in Mehl et al., arXiv:2010.07168). So a metal's formation energy can be about 0.1 eV too high for each Sn atom, as our fit to measured intermetallics also finds, with a wide scatter. That changes its energy above the hull only where elemental Sn is a competing phase."], "caution": "Some of these results are doubtful; see the notes after them.", "values": {"sites": {"In1": {"Vzz_1e21_V_per_m2": 3.24, "asymmetry": 0.95, "Vzz_axis": "along b", "isotope": "115In", "quadrupole_coupling_size_MHz": 60.5, "highest_NQR_line_MHz": 9.3}, "In2": {"Vzz_1e21_V_per_m2": 2.43, "asymmetry": 0.56, "Vzz_axis": "along b", "isotope": "115In", "quadrupole_coupling_size_MHz": 45.3, "highest_NQR_line_MHz": 7.35}, "In3": {"Vzz_1e21_V_per_m2": 3.12, "asymmetry": 0.61, "Vzz_axis": "along b", "isotope": "115In", "quadrupole_coupling_size_MHz": 58.2, "highest_NQR_line_MHz": 9.41}, "In4": {"Vzz_1e21_V_per_m2": -2.61, "asymmetry": 0.15, "Vzz_axis": "at 29° to its shortest bond (to In)", "isotope": "115In", "quadrupole_coupling_size_MHz": 48.7, "highest_NQR_line_MHz": 8.1}, "In5": {"Vzz_1e21_V_per_m2": -3.28, "asymmetry": 0.56, "Vzz_axis": "at 48° to its shortest bond (to In)", "isotope": "115In", "quadrupole_coupling_size_MHz": 61.2, "highest_NQR_line_MHz": 9.93}, "In6": {"Vzz_1e21_V_per_m2": -4.29, "asymmetry": 0.35, "Vzz_axis": "at 44° to its shortest bond (to Sn)", "isotope": "115In", "quadrupole_coupling_size_MHz": 80.1, "highest_NQR_line_MHz": 13.2}, "In7": {"Vzz_1e21_V_per_m2": -3.56, "asymmetry": 0.51, "Vzz_axis": "at 47° to its shortest bond (to In)", "isotope": "115In", "quadrupole_coupling_size_MHz": 66.5, "highest_NQR_line_MHz": 10.8}, "Sn1": {"Vzz_1e21_V_per_m2": -3.54, "asymmetry": 0.56}, "Sn2": {"Vzz_1e21_V_per_m2": 3.39, "asymmetry": 0.92}}}, "structure": {"cell": {"a": 8.484, "b": 10.662, "c": 9.464}, "sites": [["In", "2a", 0, 0, 0.0396], ["In", "2a", 0, 0, 0.4994], ["In", "2b", 0.5, 0, 1], ["In", "4c", 0.2695, 0, 0.2711], ["In", "4d", 0, 0.2569, 0.2077], ["In", "4e", 0.5, 0.2591, 0.7072], ["In", "8f", 0.2513, 0.2503, 0.9583], ["Sn", "2b", 0.5, 0, 0.5493], ["Sn", "4c", 0.2306, 0, 0.7752]], "relaxed_in": "r²SCAN", "starting_structure": "a calculated one from the Alexandria database"}, "ground_state": {"method": "r²SCAN", "program": "dft", "energy_above_hull_meV_per_atom": 36, "magnetic_order": "none"}, "notes_on_the_results": {"notes": ["At In1, a coarser mesh of k-points changes the gradient by 7%.", "At In3, a coarser mesh of k-points changes the gradient by 8%.", "At In4, a coarser mesh of k-points changes the gradient by 11%.", "At In5, a coarser mesh of k-points changes the gradient by 6%.", "At In7, a coarser mesh of k-points changes the gradient by 6%.", "By Löwdin's projections, In5's p orbital along the axis of Vzz holds 0.61 electrons, and the two across it 0.56 each on average; In6's p orbital along the axis of Vzz holds 0.63 electrons, and the two across it 0.57 each on average; In7's p orbital along the axis of Vzz holds 0.61 electrons, and the two across it 0.56 each on average. These counts move charge from anions to cations, so they compare only between sites with like neighbours, and to about 0.03 electron. In our tests an imbalance of under 0.2 electron followed the gradient poorly.", "At Sn1 and Sn2, a coarser mesh of k-points may change the gradient by up to a quarter, or by 0.04 × 10²¹ V/m² where it is small.", "Where the asymmetry is near 1, Vzz's sign and axis say little.", "The remaining notes are on the crystal's structure and ground state.", "The crystal's relaxation moved far from the starting structure."]}, "run_times": {"this_property": ["r²SCAN single point with electric field gradients, 2 runs (16 atoms): 25 s (240 k-points) and 38 s (500 k-points) on 16 vCPUs (AMD EPYC).", "r²SCAN single point (16 atoms, 200 k-points): 33 s on 16 vCPUs (AMD EPYC).", "Together these used 26 vCPU-minutes."]}}